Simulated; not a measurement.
{"series": "Ions by the loss of OH from GaMeₙ(OH), in the gas", "what_changes": "the number of Me ligands, n", "about": "These values are gathered from the members' own records, and the series may have further members that aren't given here. A pair of members is compared in the methods that have both. The methods disagree on it if two put it in opposite orders, each by more than any stated margin, and it's otherwise too close to tell if one is within that margin. Signs are counted likewise. A percentage is null where the mean size is within the margin. Agreement between methods doesn't show that they're right.", "quantities": [{"quantity": "the threshold at 0 K of dissociative attachment, with the electron on what is lost, in eV", "methods_and_checks": ["A threshold is the least energy that an electron has to bring for the parts at rest, with no barrier or resonance calculated, and a negative one means that the step gives out energy. Single points in PySCF, in a triple-zeta basis with diffuse functions (quadruple zeta for CCSD(T)), on ωB97X-D3(BJ) structures, with a shared spin–orbit shift and, unless the value is vertical, zero-point energy. A member may never have been made. Each ion has the lowest form that any start reached. Other isomers weren't searched for, and may lie lower. Thresholds of attachment aren't checked against measurements."], "members": [{"member": "e⁻ + Ga(OH) → Ga + OH⁻", "ωB97M-V": 2.95, "PBE0-D3(BJ)": 2.96, "r²SCAN-D4": 3.01, "B2GP-PLYP-D3(BJ)": 2.96, "CCSD(T)": 2.93}, {"member": "e⁻ + GaMe(OH) → GaMe + OH⁻", "ωB97M-V": 1.13, "PBE0-D3(BJ)": 1.31, "r²SCAN-D4": 1.44, "B2GP-PLYP-D3(BJ)": 1.2, "CCSD(T)": 1.12}, {"member": "e⁻ + GaMe2(OH) → GaMe2 + OH⁻", "ωB97M-V": 2.94, "PBE0-D3(BJ)": 2.93, "r²SCAN-D4": 2.92, "B2GP-PLYP-D3(BJ)": 2.95, "CCSD(T)": 2.99}], "agreement": {"margin": 0.05, "all methods": {"on_each_member's_sign": {"agree": 3, "disagree": 0}, "on_each_pair's_order": {"agree": 2, "disagree": 1}}, "PBE0-D3(BJ) against ωB97M-V": {"on_each_member's_sign": {"agree": 3, "disagree": 0}, "on_each_pair's_order": {"agree": 2, "disagree": 0, "too_close_to_tell": 1}, "mean_difference": 0.06, "mean_absolute_difference_as_percent_of_the_mean_size": 2.8, "mean_absolute_difference_in_changes_between_members_as_percent_of_their_mean_size": 10.4}, "r²SCAN-D4 against ωB97M-V": {"on_each_member's_sign": {"agree": 3, "disagree": 0}, "on_each_pair's_order": {"agree": 2, "disagree": 0, "too_close_to_tell": 1}, "mean_difference": 0.117, "mean_absolute_difference_as_percent_of_the_mean_size": 5.6, "mean_absolute_difference_in_changes_between_members_as_percent_of_their_mean_size": 18.1}, "B2GP-PLYP-D3(BJ) against ωB97M-V": {"on_each_member's_sign": {"agree": 3, "disagree": 0}, "on_each_pair's_order": {"agree": 2, "disagree": 0, "too_close_to_tell": 1}, "mean_difference": 0.03, "mean_absolute_difference_as_percent_of_the_mean_size": 1.3, "mean_absolute_difference_in_changes_between_members_as_percent_of_their_mean_size": 3.3}, "CCSD(T) against ωB97M-V": {"on_each_member's_sign": {"agree": 3, "disagree": 0}, "on_each_pair's_order": {"agree": 2, "disagree": 0, "too_close_to_tell": 1}, "mean_difference": 0.00667, "mean_absolute_difference_as_percent_of_the_mean_size": 1.1, "mean_absolute_difference_in_changes_between_members_as_percent_of_their_mean_size": 3.8}}}, {"quantity": "the threshold at 0 K of dissociative ionisation, in eV", "methods_and_checks": ["A threshold is the least energy that an electron has to bring for the parts at rest, with no barrier or resonance calculated, and a negative one means that the step gives out energy. Single points in PySCF, in a triple-zeta basis with diffuse functions (quadruple zeta for CCSD(T)), on ωB97X-D3(BJ) structures, with a shared spin–orbit shift and, unless the value is vertical, zero-point energy. A member may never have been made. Each ion has the lowest form that any start reached. Other isomers weren't searched for, and may lie lower. The check that follows covers only the members that are marked as within it. On 16 measured thresholds of dissociative ionisation (of halomethanes, three hydrides and three carbonyls), ωB97M-V is off by a mean of 0.25 eV (2.1%), which passes the limit of 3% that was set beforehand, as do its trends."], "members": [{"member": "e⁻ + Ga(OH) → Ga⁺ + OH + 2 e⁻", "ωB97M-V": 10.57, "PBE0-D3(BJ)": 10.58, "r²SCAN-D4": 10.78, "B2GP-PLYP-D3(BJ)": 10.65, "CCSD(T)": 10.68}, {"member": "e⁻ + GaMe(OH) → GaMe⁺ + OH + 2 e⁻", "ωB97M-V": 10.65, "PBE0-D3(BJ)": 10.61, "r²SCAN-D4": 10.77, "B2GP-PLYP-D3(BJ)": 10.7, "CCSD(T)": 10.79}, {"member": "e⁻ + GaMe2(OH) → GaMe2⁺ + OH + 2 e⁻", "ωB97M-V": 10.53, "PBE0-D3(BJ)": 10.42, "r²SCAN-D4": 10.54, "B2GP-PLYP-D3(BJ)": 10.56, "CCSD(T)": 10.72}], "agreement": {"margin": 0.05, "all methods": {"on_each_member's_sign": {"agree": 3, "disagree": 0}, "on_each_pair's_order": {"agree": 1, "disagree": 0, "too_close_to_tell": 2}}, "PBE0-D3(BJ) against ωB97M-V": {"on_each_member's_sign": {"agree": 3, "disagree": 0}, "on_each_pair's_order": {"agree": 1, "disagree": 0, "too_close_to_tell": 2}, "mean_difference": -0.0467, "mean_absolute_difference_as_percent_of_the_mean_size": 0.5, "mean_absolute_difference_in_changes_between_members_as_percent_of_their_mean_size": 100.0}, "r²SCAN-D4 against ωB97M-V": {"on_each_member's_sign": {"agree": 3, "disagree": 0}, "on_each_pair's_order": {"agree": 1, "disagree": 0, "too_close_to_tell": 2}, "mean_difference": 0.113, "mean_absolute_difference_as_percent_of_the_mean_size": 1.1, "mean_absolute_difference_in_changes_between_members_as_percent_of_their_mean_size": 166.7}, "B2GP-PLYP-D3(BJ) against ωB97M-V": {"on_each_member's_sign": {"agree": 3, "disagree": 0}, "on_each_pair's_order": {"agree": 1, "disagree": 0, "too_close_to_tell": 2}, "mean_difference": 0.0533, "mean_absolute_difference_as_percent_of_the_mean_size": 0.5, "mean_absolute_difference_in_changes_between_members_as_percent_of_their_mean_size": 41.7}, "CCSD(T) against ωB97M-V": {"on_each_member's_sign": {"agree": 3, "disagree": 0}, "on_each_pair's_order": {"agree": 2, "disagree": 0, "too_close_to_tell": 1}, "mean_difference": 0.147, "mean_absolute_difference_as_percent_of_the_mean_size": 1.4, "mean_absolute_difference_in_changes_between_members_as_percent_of_their_mean_size": 66.7}}}, {"quantity": "the threshold at 0 K of dissociative attachment, with the electron on what remains, in eV", "methods_and_checks": ["A threshold is the least energy that an electron has to bring for the parts at rest, with no barrier or resonance calculated, and a negative one means that the step gives out energy. Single points in PySCF, in a triple-zeta basis with diffuse functions (quadruple zeta for CCSD(T)), on ωB97X-D3(BJ) structures, with a shared spin–orbit shift and, unless the value is vertical, zero-point energy. A member may never have been made. Each ion has the lowest form that any start reached. Other isomers weren't searched for, and may lie lower. Thresholds of attachment aren't checked against measurements."], "members": [{"member": "e⁻ + Ga(OH) → Ga⁻ + OH", "note": "One determinant may give only part of the spin–orbit lowering of the free Ga⁻, so thresholds that produce it may be too high.", "ωB97M-V": 4.48, "PBE0-D3(BJ)": 4.21, "r²SCAN-D4": 4.2, "B2GP-PLYP-D3(BJ)": 4.53, "CCSD(T)": 4.46}, {"member": "e⁻ + GaMe2(OH) → GaMe2⁻ + OH", "ωB97M-V": 3.67, "PBE0-D3(BJ)": 3.63, "r²SCAN-D4": 3.65, "B2GP-PLYP-D3(BJ)": 3.75, "CCSD(T)": 3.71}], "agreement": {"margin": 0.05, "all methods": {"on_each_member's_sign": {"agree": 2, "disagree": 0}, "on_each_pair's_order": {"agree": 1, "disagree": 0}}, "PBE0-D3(BJ) against ωB97M-V": {"on_each_member's_sign": {"agree": 2, "disagree": 0}, "on_each_pair's_order": {"agree": 1, "disagree": 0}, "mean_difference": -0.155, "mean_absolute_difference_as_percent_of_the_mean_size": 3.8, "mean_absolute_difference_in_changes_between_members_as_percent_of_their_mean_size": 28.4}, "r²SCAN-D4 against ωB97M-V": {"on_each_member's_sign": {"agree": 2, "disagree": 0}, "on_each_pair's_order": {"agree": 1, "disagree": 0}, "mean_difference": -0.15, "mean_absolute_difference_as_percent_of_the_mean_size": 3.7, "mean_absolute_difference_in_changes_between_members_as_percent_of_their_mean_size": 32.1}, "B2GP-PLYP-D3(BJ) against ωB97M-V": {"on_each_member's_sign": {"agree": 2, "disagree": 0}, "on_each_pair's_order": {"agree": 1, "disagree": 0}, "mean_difference": 0.065, "mean_absolute_difference_as_percent_of_the_mean_size": 1.6, "mean_absolute_difference_in_changes_between_members_as_percent_of_their_mean_size": 3.7}, "CCSD(T) against ωB97M-V": {"on_each_member's_sign": {"agree": 2, "disagree": 0}, "on_each_pair's_order": {"agree": 1, "disagree": 0}, "mean_difference": 0.01, "mean_absolute_difference_as_percent_of_the_mean_size": 0.7, "mean_absolute_difference_in_changes_between_members_as_percent_of_their_mean_size": 7.4}}}]}